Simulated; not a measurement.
{"formula": "BaSr3Ti4O12", "space_group": "P4/mmm", "property": "point defect", "of": {"defect": "O vacancy", "site": ["O", "2h", 0.5, 0.5, 0.2522]}, "method": {"name": "r²SCAN supercell at one k-point, searched from several starting structures in PBEsol, corrected for its size, and set against HSE06's band edges", "program": "VASP 6.6.1, with our DFT code for the band edges and the permittivity, and pydefect 0.10.1 for the correction", "known_error": "Seven anion vacancies' levels were 0.6 eV from measured ones on average; formation energies were 0.5 eV off for Schottky and Frenkel pairs, nearly all in halides, and a like calculation of neutral oxygen vacancies was 0.8 eV off."}, "notes": ["In such a compound of Ti, HSE06's gap may be too wide as well as too narrow, and the levels' depths err with it. The edges' error also passes into the formation energies of charged states, and of those with a shallow or localised carrier.", "The remaining notes are on the crystal's structure and ground state.", "The gap in r²SCAN is typically 20 to 30% too narrow, by our tests."], "caution": "Some of these results are doubtful; see the notes after them.", "values": {"host_band_gap_eV": 3.29, "stable_charges": [2, 1, 0], "further_charges_may_be_stable": true, "transition_levels": [{"charges": "+2/+1", "above_valence_band_eV": 3.28, "below_conduction_band_eV": 0.0, "kind": "shallow donor"}, {"charges": "+1/0", "above_valence_band_eV": 3.29, "below_conduction_band_eV": 0.0, "kind": "shallow donor"}], "formation_energy_with_fermi_level_at_valence_band_top_eV": {"+2": -6.59, "+1": -3.31, "0": -0.02}, "formation_energy_with_fermi_level_in_mid_gap_eV": -3.3, "growth_for_these_energies": {"favours_the_defect": "most", "chemical_potentials_from_elements_at_0_K_eV": {"O": -5.39}, "in_equilibrium_with": ["solid SrTiO₃ from the Materials Project", "solid Ti₂O from the Materials Project", "solid Sr₄Ti₃O₁₀ from the Materials Project"]}, "opposite_growth": {"chemical_potentials_from_elements_at_0_K_eV": {"O": -1.1}, "in_equilibrium_with": ["O₂ gas at 1000 K and 1 bar"], "adds_to_formation_energy_eV": 4.29}}, "structure": {"cell": {"a": 3.929, "c": 15.716}, "sites": [["Ba", "1a", 0, 0, 0], ["Sr", "1b", 0, 0, 0.5], ["Sr", "2g", 0, 0, 0.2524], ["Ti", "2h", 0.5, 0.5, 0.1288], ["Ti", "2h", 0.5, 0.5, 0.3762], ["O", "1c", 0.5, 0.5, 0], ["O", "1d", 0.5, 0.5, 0.5], ["O", "2h", 0.5, 0.5, 0.2522], ["O", "4i", 0, 0.5, 0.1305], ["O", "4i", 0, 0.5, 0.3762]], "relaxed_in": "r²SCAN", "starting_structure": "a calculated one from the Materials Project"}, "ground_state": {"method": "r²SCAN", "program": "our DFT code", "energy_above_hull_meV_per_atom": 4, "magnetic_order": "none"}, "notes_on_the_results": {"notes": ["By its imaginary polar vibration the perfect crystal would distort at 0 K, and these numbers are for the undistorted form.", "Charges from +2 to 0 were calculated, in a supercell of 100 atoms whose images lie 8.8 Å apart. There, at one mean-value k-point, away from Γ, VASP relaxed eight defect structures with PBEsol, and then, with r²SCAN, the best at each charge that the defect held. A relaxation stops, often at its first step in the second functional, once it is predicted to gain under 4 meV more in the first or 8 meV in the second, and that gain is counted. One that runs out of steps may have up to 50 meV left. The size correction (after Kumagai and Oba) uses a static permittivity taken as over 200. In our DFT code's perturbation theory with r²SCAN a polar vibration is imaginary, at 133i cm⁻¹, so the crystal has no static permittivity of its own, and that vibration is taken as real and very soft. Of three sites it is on the one that is lowest at a charge of +2, by 0.07 and 0.38 eV in PBEsol. Its other charges were started only there, and on another site its levels may differ. Of the five sites that O has, only three were calculated.", "Aligned by the mean electrostatic potential, HSE06's valence-band top lies 0.70 eV below r²SCAN's, and its conduction-band bottom 0.39 eV above r²SCAN's, whose gap is 2.20 eV with the supercell's settings. Unless it is said below, a deep level stays put while those edges move, so its depth changes by that edge's shift.", "The level (+2/+1) is shallow: no deeper state of its electron was found by a search that began in PBEsol, and a hydrogen-like model with a calculated band mass of 0.84 free-electron masses binds it by under 0.01 eV. The level (+1/0) is shallow: no deeper state of its electron was found by a search that began in PBEsol, and a hydrogen-like model with a calculated band mass of 0.84 free-electron masses binds it by under 0.01 eV.", "At a charge of +2, its 2 nearest Ti (at first 1.94 Å away) move about 0.15 Å outwards.", "These energies put the crystal 4 meV per atom above its competing phases of other formulas, which is within the functional's error, so it is taken as level with them, which narrows the chemical potentials' range or fixes them.", "No run was made at a negative charge, since the search stops where PBEsol shows no level of the defect's own for more electrons, so such a state isn't ruled out.", "O₂ is taken as no richer than at 1000 K and 1 bar, and all else is at 0 K. When neutral it costs about nothing, so it mixes freely with the host."]}, "run_times": {"this_property": ["Our DFT code, r²SCAN single point (20 atoms, 32 k-points): 9 s on 4 vCPUs (AMD EPYC).", "Our DFT code, HSE06 single point with band energies (20 atoms, 36 k-points, bands at 1 k-point): 37 s on 16 vCPUs (AMD EPYC).", "Our DFT code, r²SCAN single point with band energies (20 atoms, 98 k-points, bands at 4 k-points): 14 s on 4 vCPUs (AMD EPYC).", "Our DFT code, r²SCAN DFPT Γ-point phonons, permittivity and Born charges with their ground state (20 atoms, 64 k-points, further k-points of its own for the field's response): 61 s on 16 vCPUs (AMD EPYC).", "pydefect, finite-size charge corrections, 6 runs: 2 to 3 s each on 4 vCPUs, summing to 16 s.", "Its runs, timed or not, include those on the perfect crystal, and any on an element, but not those behind its hull of competing phases."]}}